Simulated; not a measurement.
{"formula": "Sc2NiPtC", "space_group": "P4/mmm", "property": "pair of antisites", "of": {"defect": "Ni and Pt on each other's sites", "charge": 0}, "method": {"name": "r²SCAN supercell, relaxed in a fixed cell", "program": "dft", "known_error": "It wasn't checked against measurement; in our tests larger cells changed it by up to 0.52 eV, and may change it by more where the two atoms aren't neighbours or leave their sites."}, "notes": ["Two nearby atoms of unlike elements, from among Ni, Pt and Sc, were exchanged in a supercell of 55 atoms that repeats every 9.6 Å, and all atoms were relaxed in the fixed cell.", "The values leave out spin–orbit coupling."], "values": {"energy_to_exchange_two_nearby_atoms_eV": 1.67}, "structure": {"cell": {"a": 4.556, "c": 3.585}, "sites": [["Sc", "2e", 0, 0.5, 0.5], ["Ni", "1a", 0, 0, 0], ["Pt", "1c", 0.5, 0.5, 0], ["C", "1b", 0, 0, 0.5]], "relaxed_in": "r²SCAN", "starting_structure": "a calculated one from the Alexandria database"}, "ground_state": {"method": "r²SCAN", "program": "dft", "energy_above_hull_meV_per_atom": 73, "magnetic_order": "none"}, "notes_on_the_results": {"notes": ["The cheapest pair is Ni–Pt (3.22 Å), whose exchange takes 1.67 eV.", "The mean distance to the atoms that were nearest to each site goes from 1.79 to 1.93 Å with Pt on Ni's site (2 C) and from 3.01 to 3.00 Å with Ni on Pt's site (8 Sc, 1 Pt and 3 Ni, which end at 2.77 to 3.48 Å). Those atoms are each site's nearest before the swap, and needn't be so afterwards.", "A learned potential (PET-OMat) gave DFT its first guesses, and found no other low minimum by pushing the atoms around this pair, leaving aside any in which it goes back. Also relaxed: Ni–Sc (2.90 Å), 0.02 eV higher. A further pair was relaxed only with that potential, which puts Pt–Sc (2.90 Å) higher, though it can misrank them."]}, "run_times": {"this_property": ["The learned potential PET-OMat, relaxations of a supercell with an antisite pair (55 atoms, 3 defect positions): 38 s on 16 vCPUs (Intel Xeon).", "r²SCAN relaxation in a fixed cell, 3 runs (55 atoms, 3×3×3 k-mesh): from 45 s (5 steps) to 4.3 min (8 steps) on 16 vCPUs, summing to 6.3 min.", "r²SCAN single point, 8 runs: from 27 s (5 atoms, 1,980 k-points) to 7.2 min (55 atoms, 180 k-points) on 16 vCPUs, summing to 30 min.", "r²SCAN single point (5 atoms, 297 k-points): 29 s on 4 vCPUs (Intel Xeon).", "Together these used 9.8 vCPU-hours.", "Its runs, timed or not, include those on the perfect crystal."]}}